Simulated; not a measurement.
{"formula": "MgCdSn2As4", "space_group": "I-4", "property": "electronic permittivity and Born charges", "method": {"name": "HSE06 perturbation theory, with the ions held, on the structure from r²SCAN+rVV10", "program": "dft", "known_error": "In our tests of HSE06 on 19 crystals without moments, the electronic permittivity was typically 2% from the measured one, and at worst 35% too low."}, "notes": ["The structure's stability wasn't tested in HSE06.", "The values leave out spin–orbit coupling."], "caution": "Some of these results are doubtful; see the notes after them.", "structure": {"cell": {"a": 6.095, "c": 11.903}, "sites": [["Mg", "2a", 0, 0, 0], ["Cd", "2c", 0, 0.5, 0.25], ["Sn", "2b", 0, 0, 0.5], ["Sn", "2d", 0, 0.5, 0.75], ["As", "8g", 0.2469, 0.252, 0.8765]], "relaxed_in": "r²SCAN+rVV10", "starting_structure": "a calculated one from the Open Quantum Materials Database"}, "values": {"electronic_permittivity": null, "refractive_index": null, "principal_refractive_indices": null, "birefringence": null, "reflectance_below_the_gap": null, "electronic_polarisability_Å3_per_formula_unit": null, "electronic_permittivity_tensor": null, "born_charges_e": null}, "ground_state": {"method": "r²SCAN+rVV10", "program": "dft", "energy_above_hull_meV_per_atom": 0, "magnetic_order": "none"}, "notes_on_the_results": {"notes": ["The numbers that follow are only as calculated, and are too unsure to count as results. The response to a field didn't converge with the k-points of our usual mesh, and no finer one was run.", "Electronic permittivity ε∞, with the ions held: 9.64 in the plane of a and b and 10.15 along c, with a mean of 9.81. Well below the gap and above the vibrations, the mean gives a refractive index of 3.132, and the birefringence is 0.081, with the higher index for a field along c.", "Born charges in e, as means over directions: Mg +1.85 (principal values +1.58, +1.98 and +1.98), Cd +2.17, Sn1 +2.42 (principal values +2.27, +2.27 and +2.71), Sn2 +2.41, As −2.21.", "Where the gap without exact exchange is narrow or closed, as it is here, HSE06's electronic permittivity can be far off.", "The remaining notes are on the crystal's structure and ground state.", "At its size, the gap in r²SCAN+rVV10 is typically 20 to 40% too narrow, by our tests, and can be under half the real one."]}, "run_times": {"this_property": ["HSE06 single point (8 atoms, 36 k-points): 70 s on 16 vCPUs (AMD EPYC).", "HSE06 DFPT permittivity and Born charges with their ground state (8 atoms, 36 k-points): 8.2 min on 16 vCPUs (AMD EPYC).", "Together these used 2.5 vCPU-hours."]}}